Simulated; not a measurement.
{"material": "amorphous Ti₆₉Zr₂₅La₆ oxide", "family": "optical oxide films and glasses", "design": {"base": "Ti", "second": "La", "second_percent": 6, "third": "Zr", "third_percent": 25, "fourth": null, "fourth_percent": 0}, "nominal_atomic_percent": {"La": 2.02, "O": 66.33, "Ti": 23.23, "Zr": 8.42}, "method": "One cell of this glass, which learned potentials quenched from the melt and DFT then relaxed. One cell's values scatter about the glass's. Springs kept the hot anions from pairing. So fast a quench leaves more disorder than a real glass has, and the composition may really crystallise or unmix. VASP then calculated the cells in r²SCAN+rVV10 at one k-point, without spin. A cell counts as relaxed if no force is over 0.15 eV/Å. A learned potential proposes how the ions follow a strain or a field, and directions in which it slides are pinned. That can leave one cell's modulus a fifth too high. The moduli are Voigt's averages, an upper bound. Neighbours are counted within 1.32 times the cation's usual distance to its three nearest anions, and their means are over the cations. The mean bond length averages each kind of bond's median. The formation energy is from the elements' crystals and molecules, whose runs had their own cutoff and k-meshes, with no correction. The electrons' responses are plain r²SCAN's. The spectrum is of independent electrons on a finer mesh, with the empty bands raised by HSE06's shift. Tauc's line is fitted where α is 30,000 to 200,000 per cm, and no gap is given where it ends well below the cells' lowest transitions. The index is at 633 nm, from ε∞ in a finite field, with that spectrum's dispersion.", "check_against_measurements": {"summary": "Against measurements on dense films and bulk glasses of oxides and oxynitrides, this method's mean error, and its root-mean-square error in a change, were: density 1% low and 5% (45 cases); Young's modulus 18% low and 21% (29 cases); index 1% high and 3% (34 cases); dielectric constant κ 3% low and 37% (76 cases); Tauc gap 13% low and 23% (31 cases, and 1 with no value). Over amorphous materials of all sorts, they were 1% high and 2% for 50 bond lengths, and 1% high and 13% for 53 coordination numbers. No formation energy or thermal conductivity was compared.", "properties": {"density": {"bar": "met", "least_change_taken_as_resolved": "12%"}, "Young's modulus": {"bar": "missed, with an error in a change of 21% (23% among films), against a bar of 11% and 64% for predicting no change", "least_change_taken_as_resolved": "26%"}, "refractive index": {"bar": "missed, with an error in a change of 4.1% among films, against a bar of 3.5% and 19% for predicting no change", "least_change_taken_as_resolved": "7%"}, "dielectric constant κ": {"bar": "missed, with an error in a change of 37% (45% among films), against a bar of 15% and 90% for predicting no change", "least_change_taken_as_resolved": "57%"}, "Tauc gap": {"bar": "missed, with an error in a change of 23%, against a bar of 9% and 39% for predicting no change", "least_change_taken_as_resolved": "26%"}, "mean bond length": {"bar": "missed, with an error in a change of 2.7% among films, against a bar of 2% and 22% for predicting no change", "least_change_taken_as_resolved": "4%"}, "mean coordination number": {"bar": "missed, with an error in a change of 13% (15% among films), against a bar of 10% and 69% for predicting no change", "least_change_taken_as_resolved": "17%"}}}, "atoms_in_the_cell": {"La": 2, "O": 65, "Ti": 23, "Zr": 8}, "density_g_per_cm3": 4.482, "youngs_modulus_gpa": 121.453, "mean_coordination": 6.03, "mean_bond_length_angstrom": 2.044, "formation_energy_ev_per_atom": -3.428, "static_dielectric_constant": 28.543, "refractive_index": 2.321, "tauc_gap_ev": 4.082, "bulk_modulus_gpa": 107.041, "shear_modulus_gpa": 46.325, "electronic_dielectric_constant": 5.11, "hse06_gap_between_levels_at_gamma_ev": 3.906, "failures": [], "structure_from_the_learned_potential": {"cubic_cell_side_angstrom": 10.523, "positions_angstrom": {"La": [[2.347, 10.428, 9.585], [1.985, 3.137, 2.438]], "O": [[6.099, 7.351, 7.428], [0.255, 3.303, 7.524], [4.518, 5.119, 9.517], [2.683, 3.635, 0.369], [7.747, 8.732, 1.984], [5.438, 4.425, 6.269], [7.312, 1.605, 7.124], [8.057, 3.287, 5.575], [2.254, 9.26, 6.363], [0.693, 5.49, 2.592], [9.679, 7.128, 0.533], [6.0, 5.892, 3.96], [3.869, 10.051, 3.153], [4.901, 1.532, 5.785], [9.086, 6.914, 3.293], [7.027, 10.473, 5.196], [10.305, 10.062, 7.691], [9.747, 6.744, 8.279], [0.552, 3.527, 4.505], [9.387, 9.485, 4.552], [9.948, 1.628, 5.734], [5.324, 7.886, 2.695], [4.372, 2.167, 1.531], [2.795, 3.799, 6.182], [5.411, 7.573, 0.176], [4.174, 5.743, 1.589], [4.395, 1.211, 9.611], [2.664, 7.341, 3.523], [7.907, 1.609, 3.623], [3.086, 2.055, 4.166], [6.382, 9.912, 7.847], [8.022, 6.009, 5.942], [9.421, 9.907, 10.25], [0.641, 8.543, 2.192], [3.582, 4.61, 3.823], [7.287, 1.534, 0.499], [3.364, 9.24, 0.883], [10.155, 2.573, 2.272], [5.987, 9.899, 10.405], [1.553, 10.352, 4.088], [0.281, 4.963, 10.519], [7.288, 6.004, 1.524], [1.932, 1.141, 6.365], [5.959, 2.989, 8.923], [0.883, 8.345, 9.395], [6.186, 0.152, 2.525], [7.8, 8.054, 9.181], [8.689, 3.693, 0.546], [6.006, 3.853, 0.686], [8.473, 4.366, 3.373], [0.318, 7.374, 5.176], [9.287, 0.084, 2.132], [8.466, 8.35, 6.831], [1.691, 0.642, 1.374], [0.55, 1.838, 9.956], [3.135, 3.139, 8.554], [3.426, 6.509, 6.522], [7.23, 8.202, 4.549], [1.871, 5.582, 8.586], [8.55, 2.085, 9.053], [5.929, 3.153, 4.067], [7.059, 5.631, 9.457], [8.337, 4.35, 7.964], [4.77, 9.104, 5.735], [3.99, 8.728, 8.615]], "Ti": [[5.067, 9.349, 1.585], [6.729, 1.728, 5.405], [7.093, 7.159, 2.906], [2.157, 9.809, 2.353], [6.625, 8.922, 6.28], [5.573, 5.747, 0.358], [6.876, 4.767, 5.147], [3.616, 8.22, 6.911], [7.5, 3.787, 9.641], [4.331, 3.01, 10.228], [1.217, 2.78, 6.045], [7.896, 10.181, 3.392], [0.573, 6.517, 9.484], [9.031, 7.587, 5.135], [8.896, 2.71, 7.286], [7.825, 6.493, 7.94], [4.17, 6.283, 3.244], [4.166, 3.282, 4.954], [9.372, 2.917, 3.939], [0.875, 7.077, 3.414], [9.607, 8.771, 8.676], [5.918, 8.481, 9.2], [9.474, 8.837, 1.25]], "Zr": [[3.436, 0.139, 5.052], [0.34, 10.281, 5.741], [9.356, 5.323, 1.618], [9.417, 1.558, 0.578], [6.44, 1.018, 9.11], [3.798, 4.917, 7.649], [6.211, 2.238, 2.117], [1.333, 3.599, 9.367]]}}, "structure_relaxed_by_dft": {"cubic_cell_side_angstrom": 10.526, "positions_angstrom": {"La": [[2.352, 10.427, 9.566], [1.976, 3.143, 2.426]], "O": [[6.115, 7.345, 7.45], [0.267, 3.302, 7.514], [4.529, 5.106, 9.519], [2.696, 3.641, 0.363], [7.752, 8.735, 2.002], [5.453, 4.414, 6.261], [7.297, 1.633, 7.13], [8.074, 3.29, 5.578], [2.24, 9.256, 6.379], [0.685, 5.502, 2.588], [9.679, 7.141, 0.541], [5.994, 5.898, 3.954], [3.862, 10.076, 3.155], [4.896, 1.524, 5.762], [9.06, 6.896, 3.298], [7.033, 10.468, 5.218], [10.286, 10.056, 7.692], [9.754, 6.745, 8.292], [0.534, 3.55, 4.509], [9.377, 9.475, 4.548], [9.955, 1.626, 5.723], [5.321, 7.901, 2.69], [4.39, 2.18, 1.553], [2.803, 3.796, 6.192], [5.416, 7.559, 0.159], [4.173, 5.756, 1.589], [4.401, 1.211, 9.626], [2.668, 7.359, 3.52], [7.907, 1.601, 3.65], [3.028, 2.068, 4.197], [6.417, 9.912, 7.854], [8.017, 6.0, 5.935], [9.431, 9.925, 10.254], [0.634, 8.546, 2.198], [3.587, 4.61, 3.815], [7.307, 1.535, 0.5], [3.353, 9.256, 0.884], [10.142, 2.583, 2.279], [5.975, 9.902, 10.42], [1.542, 10.33, 4.092], [0.284, 4.965, 10.517], [7.288, 6.015, 1.514], [1.921, 1.126, 6.377], [5.971, 2.986, 8.935], [0.887, 8.356, 9.418], [6.195, 0.166, 2.531], [7.814, 8.061, 9.194], [8.696, 3.694, 0.536], [6.022, 3.857, 0.692], [8.435, 4.356, 3.367], [0.311, 7.384, 5.171], [9.278, 0.09, 2.135], [8.465, 8.322, 6.831], [1.656, 0.647, 1.382], [0.563, 1.853, 9.943], [3.15, 3.133, 8.554], [3.457, 6.502, 6.506], [7.225, 8.199, 4.553], [1.88, 5.593, 8.583], [8.558, 2.084, 9.045], [5.933, 3.151, 4.075], [7.063, 5.635, 9.456], [8.349, 4.359, 7.955], [4.767, 9.116, 5.757], [4.008, 8.752, 8.602]], "Ti": [[5.062, 9.383, 1.608], [6.731, 1.722, 5.413], [7.093, 7.158, 2.906], [2.146, 9.813, 2.343], [6.627, 8.919, 6.288], [5.58, 5.737, 0.359], [6.878, 4.749, 5.118], [3.61, 8.219, 6.907], [7.507, 3.791, 9.638], [4.34, 3.008, 10.237], [1.224, 2.777, 6.029], [7.908, 10.176, 3.413], [0.589, 6.523, 9.494], [9.024, 7.568, 5.132], [8.909, 2.721, 7.285], [7.844, 6.467, 7.93], [4.172, 6.293, 3.242], [4.154, 3.28, 4.948], [9.369, 2.921, 3.95], [0.883, 7.087, 3.414], [9.596, 8.761, 8.685], [5.924, 8.472, 9.21], [9.466, 8.86, 1.25]], "Zr": [[3.42, 0.143, 5.06], [0.333, 10.27, 5.747], [9.354, 5.331, 1.611], [9.438, 1.559, 0.566], [6.459, 1.007, 9.124], [3.828, 4.909, 7.638], [6.239, 2.252, 2.124], [1.348, 3.613, 9.356]]}}, "run_times": ["melt and quench on the learned potential PET-MAD-S 1.6 (with VASP's single points, to correct its pressure), 6 runs (98 to 101 atoms): 7,456 to 11,987 s each on 4 vCPUs (AMD EPYC).", "r²SCAN+rVV10 relaxation in VASP, 6 runs (98 to 101 atoms): 386 to 1,122 s each on 16 vCPUs (AMD EPYC, Intel Xeon).", "r²SCAN response to a field in VASP, 4 runs (98 to 101 atoms): 1,603 to 4,363 s each on 16 vCPUs (AMD EPYC, Intel Xeon).", "r²SCAN+rVV10 force constants in VASP, 4 runs (98 to 101 atoms): 667 to 1,077 s each on 16 vCPUs (AMD EPYC, Intel Xeon).", "r²SCAN+rVV10 elastic constants in VASP, 6 runs (98 to 101 atoms): 1,046 to 3,351 s each on 16 vCPUs (AMD EPYC, Intel Xeon).", "HSE06 levels in VASP, 4 runs (98 to 101 atoms): 231 to 362 s each on 16 vCPUs (AMD EPYC, Intel Xeon).", "r²SCAN optical spectrum in VASP, 4 runs (98 to 101 atoms): 1,080 to 1,427 s each on 16 vCPUs (AMD EPYC)."]}